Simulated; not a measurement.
{"formula": "C8H8ClNO2", "space_group": "P2_1", "property": "relaxed structure and formation energy", "method": {"name": "r²SCAN+rVV10", "program": "dft", "known_error": "On molecular and organic crystals with hydrogen in our tests, none with a Hubbard U, it put 14 formation energies 0.1 eV per atom below their measured enthalpies, and made volumes 5% too small, on average. Its competing phases and elements may have used any of our builds. Put on one zero, their energies agreed within 0.13 meV per atom in nine of ten, but about one magnetic run in fifty ended in another state."}, "notes": ["The hull is built from a list of measured and predicted phases of these elements, in the same method. Most of those were relaxed by a learned potential and then loosely by DFT, which in a few left the potential's cell as it was.", "The formation energy leaves out zero-point energy, which matters with so much hydrogen, and in our tests those of compounds rich in N–H bonds lay 0.06 to 0.19 eV per atom below their measured enthalpies.", "The cohesive energy is relative to free atoms, and not to free molecules.", "An organic compound can lie far above the hull and still keep, since its bonds change only over high barriers.", "The groups are judged by their atoms' distances, and leave out bonds to metals.", "A label such as C1 counts that element's sites, in the structure's order.", "The formation energy is relative to graphite, H₂ molecules, O₂ molecules, N₂ molecules and Cl₂ molecules.", "Our list of phases has no other structure of this formula, so none was compared.", "In a crystal of molecules, the gap in r²SCAN+rVV10 was typically 35 to 45% narrower than by G₀W₀ in our tests."], "values": {"formation_energy_eV_per_atom": -0.277, "energy_above_hull_meV_per_atom": 255, "cohesive_energy_eV_per_atom": 4.88, "band_gap_eV": 2.64, "gap_is_direct": false, "least_direct_gap_eV": 2.82, "density_g_per_cm3": 1.58, "volume_Å3_per_atom": 9.75, "magnetic_order": "none", "covalent_groups_of_non_metals_per_formula_unit": {"C8H8ClNO2": 1}, "dimensions_of_bonding": 0, "is_polar": true, "nearest_neighbours_Å": {"H–N": 1.01, "C–H": 1.08, "C–O": 1.23, "C–N": 1.36, "C–C": 1.37, "C–Cl": 1.74}, "neighbours": {"C1, C3 and C4": "1 H at 1.08 Å and 2 C at 1.37 to 1.41 Å (C–C–C 120 to 122°)", "C2": "2 C at 1.37 and 1.40 Å (120° apart) and 1 Cl at 1.74 Å", "C5": "1 N at 1.36 Å and 2 C at 1.41 and 1.42 Å", "C6": "3 C (1 at 1.41, 1 at 1.42 and 1 at 1.46 Å)", "C7": "2 O at 1.23 and 1.34 Å and 1 C at 1.46 Å", "C8": "3 H at 1.09 Å and 1 O at 1.44 Å", "H1, H2, H3, H4, H6 and H8": "1 C at 1.08 to 1.09 Å", "H5 and H7": "1 N at 1.01 Å, facing 1 O at 1.96 to 1.98 Å (N–H···O 128 to 164°)", "O1": "2 C at 1.34 and 1.44 Å (116° apart)", "O2": "1 C at 1.23 Å", "N": "2 H at 1.01 Å (118° apart) and 1 C at 1.36 Å", "Cl": "1 C at 1.74 Å"}, "lowest_mixture_of_other_formulas": [{"formula": "C", "share_of_atoms": 0.4}, {"formula": "H2O", "space_group": "R-3", "share_of_atoms": 0.3, "formation_energy_eV_per_atom": -1.067, "structure_is_from": "the Materials Project"}, {"formula": "NH4Cl", "space_group": "P-43m", "share_of_atoms": 0.3, "formation_energy_eV_per_atom": -0.706, "structure_is_from": "the Materials Project"}], "energy_above_that_mixture_meV_per_atom": 255}, "measured": ["Measured at an unlisted temperature: a = 3.948 Å, b = 9.023 Å, c = 12.018 Å and β = 94.10° (Shi et al., Acta Crystallographica E, 2010; COD 2227188). The relaxed volume is 8.7% smaller. In the measured cell, the relaxed fractional coordinates put every atom but H within 0.16 Å of its measured place, and every H within 0.36 Å. A measured place of H is often rough, above all where it was found with X-rays, which hardly see H and put it too near the atom that it is bonded to.", "Measured: volume 10.68 Å³/atom (293 K, diffraction)."], "structure": {"cell": {"a": 3.75, "b": 9.001, "c": 11.632, "beta": 96.7}, "sites": [["C", "2a", 0.006, 0, 0.2068], ["C", "2a", 0.0466, 0.9204, 0.3105], ["C", "2a", 0.1046, 0.9363, 0.1078], ["C", "2a", 0.1748, 0.7772, 0.3135], ["C", "2a", 0.2483, 0.7917, 0.1078], ["C", "2a", 0.2761, 0.7103, 0.2131], ["C", "2a", 0.4131, 0.5582, 0.2184], ["C", "2a", 0.4842, 0.8413, 0.6696], ["H", "2a", 0.0658, 0.997, 0.027], ["H", "2a", 0.1061, 0.611, 0.7964], ["H", "2a", 0.2014, 0.7151, 0.3936], ["H", "2a", 0.1946, 0.8404, 0.6711], ["H", "2a", 0.383, 0.8105, 0.945], ["H", "2a", 0.3868, 0.2722, 0.2605], ["H", "2a", 0.4908, 0.6424, 0.0128], ["H", "2a", 0.4487, 0.3022, 0.4136], ["O", "2a", 0.3827, 0.4908, 0.3195], ["O", "2a", 0.4567, -0.0054, 0.8603], ["N", "2a", 0.3398, 0.7354, 0.0067], ["Cl", "2a", 0.0705, 0.5027, 0.5639]], "relaxed_in": "r²SCAN+rVV10", "before_relaxation": {"source": "a measured one from the Crystallography Open Database", "space_group": "P2_1", "cell": {"a": 3.948, "b": 9.023, "c": 12.018, "beta": 94.1}, "sites": [["C", "2a", 0.0018, 0, 0.2063], ["C", "2a", 0.0301, 0.9227, 0.3055], ["C", "2a", 0.104, 0.9386, 0.1113], ["C", "2a", 0.1584, 0.7814, 0.3086], ["C", "2a", 0.2441, 0.7952, 0.1106], ["C", "2a", 0.2673, 0.7154, 0.2116], ["C", "2a", 0.4071, 0.5645, 0.2173], ["C", "2a", 0.4749, 0.8543, 0.6689], ["H", "2a", 0.081, 0.9924, 0.0452], ["H", "2a", 0.0884, 0.5952, 0.7954], ["H", "2a", 0.1734, 0.7289, 0.3754], ["H", "2a", 0.2381, 0.8549, 0.6822], ["H", "2a", 0.3209, 0.7902, 0.9526], ["H", "2a", 0.4058, 0.2885, 0.2792], ["H", "2a", 0.43, 0.6509, 0.0112], ["H", "2a", 0.498, 0.321, 0.4059], ["O", "2a", 0.3891, 0.502, 0.317], ["O", "2a", 0.4721, 0.0005, 0.8588], ["N", "2a", 0.3441, 0.7384, 0.0127], ["Cl", "2a", 0.0983, 0.5045, 0.5729]]}}, "notes_on_the_results": {"notes": ["DFT reaches this structure both by itself and after a learned potential has taken the relaxation's first steps. No distortion of lower symmetry was looked for, except any that an order of spins or orbitals brings, so the crystal may be unstable against one.", "Its volume ends 9% smaller than in the measured structure from which it began. The calculation leaves out thermal and zero-point expansion.", "The strongest bonds, judged by their lengths, form separate C₈H₈O₂NCl groups, and the shortest contact between those is H–O at 1.96 Å. Between atoms other than H it is O–N at 2.95 Å.", "No moments survive from a start with parallel spins.", "The band gap is indirect, from a point near k = (0.37, 0, −0.11) to a point near k = (0, 0.33, 0). The least direct gap lies at Γ. Here k is in the reciprocal axes of the conventional cell."]}, "run_times": {"relaxation_and_ground_state": ["The learned potential PET-MAD, first guess at the structure, which DFT may not use (40 atoms): 21 s on 4 vCPUs (Intel Xeon).", "r²SCAN+rVV10 single point, 2 runs (40 atoms, 24 k-points, spin-polarised): 12 s each on 16 vCPUs (AMD EPYC).", "r²SCAN+rVV10 relaxation, 5 runs (40 atoms): from 9 s (24 k-points, 2 steps) to 31 s (24 k-points, 14 steps) on 16 vCPUs (AMD EPYC), summing to 96 s.", "r²SCAN+rVV10 single point with band energies, 2 runs (40 atoms, 24 k-points): 10 s (bands at 25 k-points) and 22 s (bands at 88 k-points) on 16 vCPUs (AMD EPYC).", "Together these used 42 vCPU-minutes."]}}